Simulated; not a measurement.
{"formula": "K2TiGeS5", "space_group": "Cmc2_1", "property": "spin–orbit splittings at the band edges", "method": {"name": "r²SCAN with spin–orbit coupling", "program": "dft", "known_error": "In our tests on 11 semiconductors with no atom heavier than tellurium, r²SCAN's split-off energies were typically 5% under the measured ones (in Carrier and Wei, arXiv:cond-mat/0403409), while its gaps are usually too narrow, and its spin splittings have had only one test against measurement (Sakano et al., arXiv:1205.3005)."}, "notes": ["The bands, and so the gap, were made self-consistent with spin–orbit coupling, with no atom moved.", "Coordinates of k are in the reciprocal axes of the conventional cell.", "The remaining notes are on the crystal's structure and ground state.", "The gap in r²SCAN+rVV10 is typically 20 to 30% too narrow, by our tests."], "structure": {"cell": {"a": 3.615, "b": 18.008, "c": 13.363}, "sites": [["K", "4a", 0, 0.123, 0], ["K", "4a", 0, 0.1366, 0.3681], ["Ti", "4a", 0, 0.2155, 0.6534], ["Ge", "4a", 0, 0.4391, 0.2595], ["S", "4a", 0, 0.0476, 0.6535], ["S", "4a", 0, 0.2982, 0.0388], ["S", "4a", 0, 0.3156, 0.2858], ["S", "4a", 0, 0.3336, 0.6823], ["S", "4a", 0, 0.4978, 0.3963]], "relaxed_in": "r²SCAN+rVV10", "starting_structure": "a calculated one from the Alexandria database"}, "values": {"r²SCAN_gap_without_the_coupling_eV": 1.3, "r²SCAN_gap_with_the_coupling_eV": 1.3, "valence_top_at": "Γ", "conduction_bottom_at": "near k = (0, 0.83, 0)", "valence_spin_splitting_meV": 0, "valence_spin_splitting_coefficient_α_eV_Å": "under 0.05", "conduction_spin_splitting_meV": 1, "conduction_spin_splitting_coefficient_α_eV_Å": "under 0.05"}, "ground_state": {"method": "r²SCAN+rVV10", "program": "dft", "energy_above_hull_meV_per_atom": 39, "magnetic_order": "none"}, "notes_on_the_results": {"notes": ["Without the coupling, neither edge is a threefold level that lies clear of the other bands, so no split-off energy is given.", "Spins at the valence edge: the band's two branches lie within 1 meV of each other. Near Γ they have no splitting that is linear in k, or one with a coefficient under 0.05 eV Å. The fit gives about 0.028, which is too small to be resolved here.", "Spins at the conduction edge: the band's two branches lie 1.4 meV apart. The edge lies 0.058 Å⁻¹ from the zone-boundary point k = (0, 1, 0), where time reversal makes them meet, and under 1 meV lower than the band there. Near that point they have no splitting that is linear in k, or one with a coefficient under 0.05 eV Å. The fit gives about 0.020, which is too small to be resolved here."]}, "run_times": {"this_property": ["r²SCAN single point, 2 runs (18 atoms): 12 s (20 k-points) and 43 s (80 k-points) on 4 vCPUs (Intel Xeon).", "r²SCAN single point with band energies (18 atoms, 20 k-points, bands at 52 k-points): 16 s on 16 vCPUs (Intel Xeon).", "r²SCAN single point with band energies (18 atoms, 20 k-points, bands at 10 k-points): 28 s on 4 vCPUs (Intel Xeon).", "r²SCAN+SOC single point with band energies (18 atoms, 20 k-points, with a search for the band edges over many further k-points): 1.9 min on 16 vCPUs (Intel Xeon).", "Together these used 40 vCPU-minutes."]}}